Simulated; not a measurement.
{"formula": "Y2Sc4S9", "space_group": "P-3c1", "property": "electronic permittivity and Born charges", "method": {"name": "HSE06 perturbation theory, with the ions held, on the structure from r²SCAN", "program": "dft", "known_error": "In our tests of HSE06 on 19 crystals without moments, the electronic permittivity was typically 2% from the measured one, and at worst 35% too low."}, "notes": ["The indices and the reflectance, at normal incidence, hold well below the gap and above the vibrations, and the polarisability is by Clausius and Mossotti's relation. A single permittivity is a mean over directions, and the single index and the reflectance follow from the mean electronic permittivity. The principal indices are listed lowest first, and the birefringence is their spread.", "Tensors have x along a and y in the plane of a and b, and a Born tensor is that of the atom at its site's listed position, with a row for each direction of the field. An element's sites are numbered in the structure's order.", "The structure's stability wasn't tested in HSE06.", "The remaining notes are on the crystal's structure and ground state.", "The gap in r²SCAN is typically 20 to 30% too narrow, by our tests."], "values": {"electronic_permittivity": 6.15, "refractive_index": 2.48, "principal_refractive_indices": [2.477, 2.477, 2.487], "birefringence": 0.01, "reflectance_below_the_gap": 0.181, "electronic_polarisability_Å3_per_formula_unit": 51.0, "electronic_permittivity_tensor": [[6.13, 0, 0], [0, 6.13, 0], [0, 0, 6.19]], "born_charges_e": [{"site": "Y", "mean": 4.0, "tensor": [[4.14, 0.23, 0], [-0.23, 4.14, 0], [0, 0, 3.73]]}, {"site": "Sc1", "mean": 3.91, "tensor": [[3.94, -0.26, 0], [0.26, 3.94, 0], [0, 0, 3.84]]}, {"site": "Sc2", "mean": 4.06, "tensor": [[4.0, -0.18, 0], [0.18, 4.0, 0], [0, 0, 4.18]]}, {"site": "S1", "mean": -2.69, "tensor": [[-2.84, 0, 0], [0, -2.61, 1.02], [0, 1.24, -2.63]]}, {"site": "S2", "mean": -2.65, "tensor": [[-2.64, -0.31, 0.78], [-0.34, -2.69, -0.3], [0.94, -0.42, -2.6]]}]}, "structure": {"cell": {"a": 6.603, "c": 17.906}, "sites": [["Y", "4c", 0, 0, 0.1485], ["Sc", "4d", "1/3", "2/3", 0.0118], ["Sc", "4d", "1/3", "2/3", 0.3191], ["S", "6f", 0.318, 0, 0.25], ["S", "12g", 0.0241, 0.3773, 0.9172]], "relaxed_in": "r²SCAN", "starting_structure": "a calculated one from the Alexandria database"}, "ground_state": {"method": "r²SCAN", "program": "dft", "energy_above_hull_meV_per_atom": 52, "magnetic_order": "none"}, "run_times": {"this_property": ["HSE06 single point (30 atoms, 9 k-points): 42 s on 16 vCPUs (Intel Xeon).", "HSE06 DFPT permittivity and Born charges with their ground state (30 atoms, 9 k-points, further k-points of its own for the field's response): 2.5 min on 32 vCPUs (Intel Xeon).", "Together these used 93 vCPU-minutes."]}}